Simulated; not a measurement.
{"formula": "CeZrGe2O8", "space_group": "I-4m2", "property": "band gap", "method": {"name": "HSE06, without phonons or spin–orbit coupling, but for the values that name the coupling", "program": "dft", "known_error": "In our three tests on gaps that end in an empty f level, HSE06 without spin–orbit coupling lay 0 to 1.1 eV above the measured optical gap."}, "notes": ["The change that spin–orbit coupling makes to the gap is from HSE06 made self-consistent with it.", "Coordinates of k are in the reciprocal axes of the conventional cell."], "values": {"band_gap_eV": 3.79, "gap_type": "direct", "valence_top_at": "zone-boundary point k = (0.5, 0, 0.5)", "conduction_bottom_at": "zone-boundary point k = (0.5, 0, 0.5)", "least_direct_gap_eV": 3.79, "band_gap_with_spin_orbit_eV": 3.62, "gap_type_with_spin_orbit": "indirect", "valence_top_with_spin_orbit_at": "zone-boundary point k = (1, 0, 0)", "conduction_bottom_with_spin_orbit_at": "zone-boundary point k = (0.5, 0.5, 0.5)", "least_direct_gap_with_spin_orbit_eV": 3.66}, "structure": {"cell": {"a": 6.901, "c": 6.37}, "sites": [["Ce", "2a", 0, 0, 0], ["Zr", "2c", 0, 0.5, 0.25], ["Ge", "2b", 0, 0, 0.5], ["Ge", "2d", 0, 0.5, 0.75], ["O", "8i", 0.1933, 0, 0.679], ["O", "8i", 0.3208, 0, 0.0568]], "relaxed_in": "r²SCAN", "starting_structure": "a calculated one from the Alexandria database"}, "ground_state": {"method": "r²SCAN", "program": "dft", "energy_above_hull_meV_per_atom": 53, "band_gap_eV": 2.28, "magnetic_order": "none"}, "notes_on_the_results": {"notes": ["The conduction bands are as low at a point near k = (0, 0, 0.62), to within 0.01 eV."]}, "run_times": {"this_property": ["HSE06 single point with band energies (12 atoms, 4×4×4 k-mesh, bands at 2 k-points): 50 s on 16 vCPUs (Intel Xeon).", "r²SCAN+SOC single point with band energies (12 atoms, 45 k-points, with a search for the band edges over many further k-points): 20 s on 16 vCPUs (Intel Xeon).", "HSE06+SOC single point with band energies (12 atoms, 4×4×4 k-mesh, bands at 2 k-points): 4.6 min on 16 vCPUs (Intel Xeon).", "Together these used 92 vCPU-minutes."]}}